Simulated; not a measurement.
{"material": "amorphous Ta₀.₆Dy₀.₄O₂.₁ on 4H-SiC", "family": "amorphous insulators on GaN and silicon carbide", "design": {"channel": "4H-SiC", "host": "Ta", "guest": "Dy", "share": 0.4, "nitrogen": 0}, "what": "one periodic stack of amorphous Ta₀.₆Dy₀.₄O₂.₁ and 4H-SiC(0001), with two interfaces", "formula": "Dy12Ta18C120H24O75Si120", "method": "Quenched from the melt with the learned potential PET-MAD, and partly relaxed in r²SCAN (our DFT code) with the channel's inner planes held. The barriers use this stack's line-up, HSE06 edges for the channel, and dielectric-dependent PBE0 edges for the vibrating glass. The channel is two mirrored halves, whose backs are capped with hydrogen and face each other across a gap.", "check_against_measurements": {"summary": "Barriers for holes were compared with 18 photoemission values from three groups, mostly of simple oxides on GaN. A change of insulator within one group's values was 0.63 eV off, against 1.03 eV for predicting no change, but among the metal oxides alone it was hardly better than predicting no change. Barriers for electrons failed the same check (1.6 eV off, no better than no change), and oxynitrides, the interface's own dipole and the other properties are unchecked.", "properties": {"barrier for holes": {"bar": "missed, with an error in a change of 0.63 eV, where 0.5 was allowed and predicting no change gives 1.03", "least_change_taken_as_resolved": "0.65 eV"}}, "failed": {"barrier for electrons": "an error in a change of 1.63 eV, against a bar of 0.50 and 1.60 for predicting no change"}}, "known_limit": "Against 12 measured cases on GaN and SiC, ten of this method's conduction edges were within about 0.8 eV, as often high as low. MgO's was about 3 eV too low, and that of an oxide of Al and Ti 1.5 eV too high. So a change in the barrier for electrons between insulators was no better than predicting none. Where our DFT code holds a lanthanide's 4f shell in the core, it uses pslibrary's PAW files with an added f projector. That projector was set by agreement with VASP, so a repeat in VASP isn't wholly independent.", "caveats": ["The learned potential treated Dy as Y. DFT has Dy with its 4f shell in the core, so the edges leave out any 4f levels.", "By our own rule, a cell is partly crystallised if its cations' strongest Bragg peak is over half a perfect crystal's. Glassy ones have 0.15 to 0.4 of it, and some lie between.", "The hybrid's gaps of these glasses can miss those of real films by about 2 eV either way. Silica's is 9.9 eV against a measured 8.9 (Afanas'ev and Stesmans, 2000), and MgO's barriers on GaN are 2.3 eV for holes and 0.1 for electrons, against a measured 1.2 and 2.8 (Supardan and colleagues, 2019)."], "quench_ps": 13.8, "partly_crystallised": false, "strongest_bragg_peak_of_the_cations": 0.235, "barriers_ev": {"electrons": 0.433, "holes": 2.385}, "r2scan_gap_at_one_k_point_ev": 2.488, "largest_force_left_ev_angstrom": 0.111, "structure_from_learned_potential": {"lattice_angstrom": [[9.228, 5.328, 0.0], [-9.228, 5.328, 0.0], [0.0, 0.0, 45.47]], "sites_fractional": [["Si", 0.0021, 0.5041, 0.6028], ["Si", 0.1687, 0.8374, 0.602], ["Si", 0.0047, 0.0049, 0.6015], ["Si", 0.1685, 0.3368, 0.6021], ["Si", 0.3326, 0.6697, 0.6024], ["Si", 0.3348, 0.1689, 0.6027], ["Si", 0.5027, 0.5008, 0.6035], ["Si", 0.6686, 0.8343, 0.6028], ["Si", 0.5039, 0.0038, 0.6023], ["Si", 0.6657, 0.3338, 0.6039], ["Si", 0.8396, 0.6765, 0.6052], ["Si", 0.8362, 0.1723, 0.6026], ["C", 0.1668, 0.6699, 0.5884], ["C", 0.3359, 0.0016, 0.589], ["C", 0.169, 0.1711, 0.5884], ["C", 0.3356, 0.5036, 0.5894], ["C", 0.502, 0.8352, 0.5894], ["C", 0.5021, 0.3346, 0.5886], ["C", 0.6703, 0.6695, 0.5897], ["C", 0.835, 0.0036, 0.5897], ["C", 0.6697, 0.1704, 0.5887], ["C", 0.8336, 0.5039, 0.591], ["C", 0.0032, 0.8376, 0.5883], ["C", 0.0015, 0.337, 0.5886], ["Si", 0.1664, 0.6671, 0.5472], ["Si", 0.3337, 0.0002, 0.5474], ["Si", 0.1673, 0.1676, 0.5472], ["Si", 0.3337, 0.5005, 0.5477], ["Si", 0.5003, 0.8334, 0.5475], ["Si", 0.5006, 0.3335, 0.5476], ["Si", 0.6675, 0.6669, 0.548], ["Si", 0.8334, 0.0006, 0.5475], ["Si", 0.6672, 0.1677, 0.5474], ["Si", 0.8328, 0.5008, 0.5483], ["Si", 0.0003, 0.8336, 0.5472], ["Si", 1.0, 0.3339, 0.5472], ["C", 0.1667, 0.5, 0.5336], ["C", 0.3333, 0.8333, 0.5336], ["C", 0.1667, 1.0, 0.5336], ["C", 0.3333, 0.3333, 0.5336], ["C", 0.5, 0.6667, 0.5336], ["C", 0.5, 0.1667, 0.5336], ["C", 0.6667, 0.5, 0.5336], ["C", 0.8333, 0.8333, 0.5336], ["C", 0.6667, 1.0, 0.5336], ["C", 0.8333, 0.3333, 0.5336], ["C", 0.0, 0.6667, 0.5336], ["C", 0.0, 0.1667, 0.5336], ["Si", 0.1667, 0.5, 0.4919], ["Si", 0.3333, 0.8333, 0.4919], ["Si", 0.1667, 1.0, 0.4919], ["Si", 0.3333, 0.3333, 0.4919], ["Si", 0.5, 0.6667, 0.4919], ["Si", 0.5, 0.1667, 0.4919], ["Si", 0.6667, 0.5, 0.4919], ["Si", 0.8333, 0.8333, 0.4919], ["Si", 0.6667, 1.0, 0.4919], ["Si", 0.8333, 0.3333, 0.4919], ["Si", 0.0, 0.6667, 0.4919], ["Si", 0.0, 0.1667, 0.4919], ["C", 0.1667, 0.6667, 0.4781], ["C", 0.3333, 0.0, 0.4781], ["C", 0.1667, 0.1667, 0.4781], ["C", 0.3333, 0.5, 0.4781], ["C", 0.5, 0.8333, 0.4781], ["C", 0.5, 0.3333, 0.4781], ["C", 0.6667, 0.6667, 0.4781], ["C", 0.8333, 0.0, 0.4781], ["C", 0.6667, 0.1667, 0.4781], ["C", 0.8333, 0.5, 0.4781], ["C", 0.0, 0.8333, 0.4781], ["C", 0.0, 0.3333, 0.4781], ["Si", 0.1667, 0.6667, 0.4366], ["Si", 0.3333, 0.0, 0.4366], ["Si", 0.1667, 0.1667, 0.4366], ["Si", 0.3333, 0.5, 0.4366], ["Si", 0.5, 0.8333, 0.4366], ["Si", 0.5, 0.3333, 0.4366], ["Si", 0.6667, 0.6667, 0.4366], ["Si", 0.8333, 0.0, 0.4366], ["Si", 0.6667, 0.1667, 0.4366], ["Si", 0.8333, 0.5, 0.4366], ["Si", 0.0, 0.8333, 0.4366], ["Si", 0.0, 0.3333, 0.4366], ["C", 1.0, 0.5, 0.4228], ["C", 0.1667, 0.8333, 0.4228], ["C", 0.0, 0.0, 0.4228], ["C", 0.1667, 0.3333, 0.4228], ["C", 0.3333, 0.6667, 0.4228], ["C", 0.3333, 0.1667, 0.4228], ["C", 0.5, 0.5, 0.4228], ["C", 0.6667, 0.8333, 0.4228], ["C", 0.5, 1.0, 0.4228], ["C", 0.6667, 0.3333, 0.4228], ["C", 0.8333, 0.6667, 0.4228], ["C", 0.8333, 0.1667, 0.4228], ["Si", 1.0, 0.5, 0.3812], ["Si", 0.1667, 0.8333, 0.3812], ["Si", 0.0, 0.0, 0.3812], ["Si", 0.1667, 0.3333, 0.3812], ["Si", 0.3333, 0.6667, 0.3812], ["Si", 0.3333, 0.1667, 0.3812], ["Si", 0.5, 0.5, 0.3812], ["Si", 0.6667, 0.8333, 0.3812], ["Si", 0.5, 1.0, 0.3812], ["Si", 0.6667, 0.3333, 0.3812], ["Si", 0.8333, 0.6667, 0.3812], ["Si", 0.8333, 0.1667, 0.3812], ["C", 0.1667, 0.6667, 0.3673], ["C", 0.3333, 0.0, 0.3673], ["C", 0.1667, 0.1667, 0.3673], ["C", 0.3333, 0.5, 0.3673], ["C", 0.5, 0.8333, 0.3673], ["C", 0.5, 0.3333, 0.3673], ["C", 0.6667, 0.6667, 0.3673], ["C", 0.8333, 0.0, 0.3673], ["C", 0.6667, 0.1667, 0.3673], ["C", 0.8333, 0.5, 0.3673], ["C", 0.0, 0.8333, 0.3673], ["C", 0.0, 0.3333, 0.3673], ["H", 0.1667, 0.6667, 0.3438], ["H", 0.3333, 0.0, 0.3438], ["H", 0.1667, 0.1667, 0.3438], ["H", 0.3333, 0.5, 0.3438], ["H", 0.5, 0.8333, 0.3438], ["H", 0.5, 0.3333, 0.3438], ["H", 0.6667, 0.6667, 0.3438], ["H", 0.8333, 0.0, 0.3438], ["H", 0.6667, 0.1667, 0.3438], ["H", 0.8333, 0.5, 0.3438], ["H", 0.0, 0.8333, 0.3438], ["H", 0.0, 0.3333, 0.3438], ["Si", 0.9941, 0.5026, 0.9992], ["Si", 0.1687, 0.8368, 0.9986], ["Si", 0.9986, 0.0055, 0.0005], ["Si", 0.1639, 0.3376, 0.0023], ["Si", 0.3341, 0.67, 0.9982], ["Si", 0.3297, 0.1714, 0.9993], ["Si", 0.501, 0.5035, 0.9982], ["Si", 0.6665, 0.8379, 0.9994], ["Si", 0.4973, 0.004, 0.0015], ["Si", 0.6654, 0.3316, 0.0002], ["Si", 0.8319, 0.6713, 0.0003], ["Si", 0.8292, 0.1675, 0.0002], ["C", 0.1655, 0.6681, 0.0125], ["C", 0.3307, 0.0046, 0.0134], ["C", 0.1656, 0.1705, 0.0145], ["C", 0.3339, 0.504, 0.0132], ["C", 0.4976, 0.836, 0.0134], ["C", 0.4987, 0.3347, 0.0125], ["C", 0.6647, 0.67, 0.0138], ["C", 0.8326, 0.0033, 0.0139], ["C", 0.6648, 0.1671, 0.0148], ["C", 0.8297, 0.5012, 0.0139], ["C", 0.0024, 0.8386, 0.0128], ["C", 0.9954, 0.3359, 0.0137], ["Si", 0.1665, 0.6669, 0.0547], ["Si", 0.3325, 0.0008, 0.0553], ["Si", 0.1668, 0.1671, 0.0557], ["Si", 0.3341, 0.5015, 0.055], ["Si", 0.4993, 0.8332, 0.0551], ["Si", 0.4998, 0.3337, 0.0548], ["Si", 0.666, 0.667, 0.055], ["Si", 0.8331, 0.0003, 0.0554], ["Si", 0.6665, 0.1667, 0.0558], ["Si", 0.8326, 0.5001, 0.0552], ["Si", 0.0007, 0.8343, 0.0549], ["Si", 0.9988, 0.3339, 0.0554], ["C", 0.1667, 0.5, 0.0691], ["C", 0.3333, 0.8333, 0.0691], ["C", 0.1667, 1.0, 0.0691], ["C", 0.3333, 0.3333, 0.0691], ["C", 0.5, 0.6667, 0.0691], ["C", 0.5, 0.1667, 0.0691], ["C", 0.6667, 0.5, 0.0691], ["C", 0.8333, 0.8333, 0.0691], ["C", 0.6667, 1.0, 0.0691], ["C", 0.8333, 0.3333, 0.0691], ["C", 0.0, 0.6667, 0.0691], ["C", 0.0, 0.1667, 0.0691], ["Si", 0.1667, 0.5, 0.1107], ["Si", 0.3333, 0.8333, 0.1107], ["Si", 0.1667, 1.0, 0.1107], ["Si", 0.3333, 0.3333, 0.1107], ["Si", 0.5, 0.6667, 0.1107], ["Si", 0.5, 0.1667, 0.1107], ["Si", 0.6667, 0.5, 0.1107], ["Si", 0.8333, 0.8333, 0.1107], ["Si", 0.6667, 1.0, 0.1107], ["Si", 0.8333, 0.3333, 0.1107], ["Si", 0.0, 0.6667, 0.1107], ["Si", 0.0, 0.1667, 0.1107], ["C", 0.1667, 0.6667, 0.1246], ["C", 0.3333, 0.0, 0.1246], ["C", 0.1667, 0.1667, 0.1246], ["C", 0.3333, 0.5, 0.1246], ["C", 0.5, 0.8333, 0.1246], ["C", 0.5, 0.3333, 0.1246], ["C", 0.6667, 0.6667, 0.1246], ["C", 0.8333, 0.0, 0.1246], ["C", 0.6667, 0.1667, 0.1246], ["C", 0.8333, 0.5, 0.1246], ["C", 0.0, 0.8333, 0.1246], ["C", 0.0, 0.3333, 0.1246], ["Si", 0.1667, 0.6667, 0.1661], ["Si", 0.3333, 0.0, 0.1661], ["Si", 0.1667, 0.1667, 0.1661], ["Si", 0.3333, 0.5, 0.1661], ["Si", 0.5, 0.8333, 0.1661], ["Si", 0.5, 0.3333, 0.1661], ["Si", 0.6667, 0.6667, 0.1661], ["Si", 0.8333, 0.0, 0.1661], ["Si", 0.6667, 0.1667, 0.1661], ["Si", 0.8333, 0.5, 0.1661], ["Si", 0.0, 0.8333, 0.1661], ["Si", 0.0, 0.3333, 0.1661], ["C", 1.0, 0.5, 0.1798], ["C", 0.1667, 0.8333, 0.1798], ["C", 0.0, 0.0, 0.1798], ["C", 0.1667, 0.3333, 0.1798], ["C", 0.3333, 0.6667, 0.1798], ["C", 0.3333, 0.1667, 0.1798], ["C", 0.5, 0.5, 0.1798], ["C", 0.6667, 0.8333, 0.1798], ["C", 0.5, 1.0, 0.1798], ["C", 0.6667, 0.3333, 0.1798], ["C", 0.8333, 0.6667, 0.1798], ["C", 0.8333, 0.1667, 0.1798], ["Si", 1.0, 0.5, 0.2215], ["Si", 0.1667, 0.8333, 0.2215], ["Si", 0.0, 0.0, 0.2215], ["Si", 0.1667, 0.3333, 0.2215], ["Si", 0.3333, 0.6667, 0.2215], ["Si", 0.3333, 0.1667, 0.2215], ["Si", 0.5, 0.5, 0.2215], ["Si", 0.6667, 0.8333, 0.2215], ["Si", 0.5, 1.0, 0.2215], ["Si", 0.6667, 0.3333, 0.2215], ["Si", 0.8333, 0.6667, 0.2215], ["Si", 0.8333, 0.1667, 0.2215], ["C", 0.1667, 0.6667, 0.2354], ["C", 0.3333, 0.0, 0.2354], ["C", 0.1667, 0.1667, 0.2354], ["C", 0.3333, 0.5, 0.2354], ["C", 0.5, 0.8333, 0.2354], ["C", 0.5, 0.3333, 0.2354], ["C", 0.6667, 0.6667, 0.2354], ["C", 0.8333, 0.0, 0.2354], ["C", 0.6667, 0.1667, 0.2354], ["C", 0.8333, 0.5, 0.2354], ["C", 0.0, 0.8333, 0.2354], ["C", 0.0, 0.3333, 0.2354], ["H", 0.1667, 0.6667, 0.2589], ["H", 0.3333, 0.0, 0.2589], ["H", 0.1667, 0.1667, 0.2589], ["H", 0.3333, 0.5, 0.2589], ["H", 0.5, 0.8333, 0.2589], ["H", 0.5, 0.3333, 0.2589], ["H", 0.6667, 0.6667, 0.2589], ["H", 0.8333, 0.0, 0.2589], ["H", 0.6667, 0.1667, 0.2589], ["H", 0.8333, 0.5, 0.2589], ["H", 0.0, 0.8333, 0.2589], ["H", 0.0, 0.3333, 0.2589], ["O", 0.0081, 0.0338, 0.9642], ["O", 0.253, 0.7088, 0.9102], ["Ta", 0.5976, 0.7404, 0.79], ["O", 0.6565, 0.3143, 0.6405], ["O", 0.5326, 0.851, 0.7738], ["O", 0.5025, 0.5051, 0.9626], ["O", 0.4946, 0.018, 0.965], ["O", 0.5298, 0.9747, 0.9161], ["Ta", 0.6634, 0.1471, 0.9371], ["O", 0.1092, 0.3873, 0.7697], ["O", 0.6485, 0.9848, 0.6878], ["O", 0.4486, 0.322, 0.8103], ["O", 0.5284, 0.1836, 0.6906], ["Ta", 0.1919, 0.6913, 0.6672], ["O", 0.0295, 0.7155, 0.6857], ["O", 0.6417, 0.7883, 0.8305], ["O", 0.1628, 0.8345, 0.6391], ["O", 0.5845, 0.5249, 0.8551], ["O", 0.6564, 0.293, 0.8529], ["O", 0.5488, 0.7334, 0.8849], ["O", 0.3371, 0.6722, 0.9615], ["O", 0.9996, 0.0066, 0.8519], ["O", 0.6686, 0.314, 0.964], ["Ta", 0.9912, 0.3301, 0.8043], ["Dy", 0.1123, 0.7123, 0.8368], ["O", 0.3321, 0.7642, 0.8447], ["O", 0.993, 0.7593, 0.8013], ["O", 0.6249, 0.5039, 0.7], ["O", 0.2743, 0.973, 0.904], ["O", 0.8109, 0.8547, 0.781], ["Ta", 0.3307, 0.8775, 0.9307], ["O", 0.9397, 0.4759, 0.8979], ["O", 0.8607, 0.8566, 0.6904], ["Dy", 0.5669, 0.6843, 0.9329], ["O", 0.4117, 0.5939, 0.8088], ["O", 0.3504, 0.5857, 0.7371], ["O", 0.9957, 0.5183, 0.8057], ["O", 0.0142, 0.0021, 0.6375], ["O", 0.1695, 0.0289, 0.6918], ["Dy", 0.8325, 0.5227, 0.7034], ["O", 0.0158, 0.507, 0.6389], ["O", 0.6673, 0.8481, 0.9641], ["O", 0.2292, 0.1636, 0.771], ["O", 0.1714, 0.3307, 0.9136], ["Ta", 0.6604, 0.8197, 0.6803], ["Ta", 0.973, 0.628, 0.7691], ["O", 0.3106, 0.2119, 0.8663], ["Ta", 0.495, 0.5517, 0.7237], ["O", 0.1527, 0.3352, 0.6382], ["O", 0.0887, 0.0677, 0.9057], ["O", 0.2732, 0.4855, 0.8615], ["O", 0.3295, 0.8128, 0.6923], ["O", 0.9838, 0.5006, 0.9629], ["Dy", 0.4508, 0.3242, 0.6695], ["O", 0.5034, 0.492, 0.6384], ["O", 0.6553, 0.7668, 0.7259], ["O", 0.8359, 0.6755, 0.9653], ["O", 0.9345, 0.3017, 0.8493], ["Dy", 0.3718, 0.8152, 0.739], ["O", 0.0619, 0.9476, 0.7448], ["O", 0.4872, 0.6486, 0.6856], ["O", 0.3621, 0.0266, 0.7398], ["O", 0.7299, 0.6505, 0.9098], ["O", 0.3084, 0.1767, 0.9621], ["Ta", 0.4972, 0.3298, 0.8481], ["O", 0.5565, 0.5655, 0.7653], ["Dy", 0.9404, 0.2779, 0.7352], ["O", 0.3167, 0.68, 0.6381], ["O", 0.8048, 0.1634, 0.9042], ["Dy", 0.0688, 0.0019, 0.8031], ["Dy", 0.7982, 0.5192, 0.9339], ["O", 0.8099, 0.1635, 0.9639], ["Ta", 0.4264, 0.6629, 0.8508], ["O", 0.1145, 0.2497, 0.8162], ["Dy", 0.3157, 0.3911, 0.7821], ["Ta", 0.0155, 0.3351, 0.6655], ["Ta", 0.2529, 0.1065, 0.7321], ["Dy", 0.7621, 0.7487, 0.8685], ["O", 0.1149, 0.5136, 0.6888], ["O", 0.8417, 0.1887, 0.6395], ["O", 0.8656, 0.7087, 0.6405], ["Ta", 0.155, 0.1792, 0.9409], ["O", 0.8291, 0.306, 0.6886], ["O", 0.8648, 0.6775, 0.7422], ["O", 0.1948, 0.8456, 0.9625], ["O", 0.5227, 0.0173, 0.6381], ["O", 0.0438, 0.2406, 0.6952], ["Dy", 0.1425, 0.5026, 0.933], ["Ta", 0.8068, 0.3047, 0.8794], ["O", 0.6722, 0.8351, 0.6393], ["O", 0.0084, 0.7752, 0.8725], ["Ta", 0.6465, 0.1539, 0.6674], ["O", 0.3635, 0.3266, 0.7222], ["O", 0.2116, 0.9585, 0.8352], ["Ta", 0.8607, 0.877, 0.7396], ["O", 0.3302, 0.1654, 0.6377], ["O", 0.6604, 0.2888, 0.9107], ["O", 0.8373, 0.2047, 0.7839], ["Dy", 0.1166, 0.2549, 0.8674], ["O", 0.1539, 0.3336, 0.9661], ["Ta", 0.1453, 0.9764, 0.8731], ["O", 0.8866, 0.451, 0.7456], ["O", 0.8694, 0.0496, 0.7362], ["O", 0.157, 0.7182, 0.7567], ["Ta", 0.0274, 0.8813, 0.6665]]}, "structure_after_r2scan": {"lattice_angstrom": [[9.228, 5.328, 0.0], [-9.228, 5.328, 0.0], [0.0, 0.0, 45.47]], "sites_fractional": [["Si", 0.0018, 0.4993, 0.603], ["Si", 0.1694, 0.8331, 0.6018], ["Si", 0.0049, 0.0007, 0.6017], ["Si", 0.1679, 0.3327, 0.6019], ["Si", 0.3325, 0.6654, 0.6023], ["Si", 0.3338, 0.1649, 0.6027], ["Si", 0.503, 0.4973, 0.6036], ["Si", 0.668, 0.83, 0.603], ["Si", 0.5036, 0.9993, 0.6021], ["Si", 0.6649, 0.3288, 0.6042], ["Si", 0.8396, 0.6724, 0.6051], ["Si", 0.8356, 0.1677, 0.6023], ["C", 0.1665, 0.6658, 0.5885], ["C", 0.3361, 0.9984, 0.589], ["C", 0.1683, 0.1673, 0.5884], ["C", 0.3355, 0.4999, 0.5895], ["C", 0.5018, 0.8314, 0.5894], ["C", 0.5019, 0.3311, 0.5889], ["C", 0.6701, 0.6662, 0.5898], ["C", 0.8348, 0.9994, 0.59], ["C", 0.6693, 0.1666, 0.5888], ["C", 0.8331, 0.4998, 0.5914], ["C", 0.0037, 0.8342, 0.5884], ["C", 0.0009, 0.3331, 0.5885], ["Si", 0.1662, 0.6664, 0.5472], ["Si", 0.3338, 0.9997, 0.5474], ["Si", 0.1671, 0.1669, 0.5472], ["Si", 0.3338, 0.4999, 0.5477], ["Si", 0.5002, 0.8327, 0.5475], ["Si", 0.5006, 0.3329, 0.5476], ["Si", 0.6675, 0.6663, 0.5479], ["Si", 0.8334, 0.9998, 0.5476], ["Si", 0.6671, 0.1671, 0.5473], ["Si", 0.8326, 0.5, 0.5484], ["Si", 0.0005, 0.8331, 0.5472], ["Si", 0.9999, 0.3333, 0.5472], ["C", 0.1667, 0.5, 0.5336], ["C", 0.3333, 0.8333, 0.5336], ["C", 0.1667, 1.0, 0.5336], ["C", 0.3333, 0.3333, 0.5336], ["C", 0.5, 0.6667, 0.5336], ["C", 0.5, 0.1667, 0.5336], ["C", 0.6667, 0.5, 0.5336], ["C", 0.8333, 0.8333, 0.5336], ["C", 0.6667, 1.0, 0.5336], ["C", 0.8333, 0.3333, 0.5336], ["C", 0.0, 0.6667, 0.5336], ["C", 0.0, 0.1667, 0.5336], ["Si", 0.1667, 0.5, 0.4919], ["Si", 0.3333, 0.8333, 0.4919], ["Si", 0.1667, 1.0, 0.4919], ["Si", 0.3333, 0.3333, 0.4919], ["Si", 0.5, 0.6667, 0.4919], ["Si", 0.5, 0.1667, 0.4919], ["Si", 0.6667, 0.5, 0.4919], ["Si", 0.8333, 0.8333, 0.4919], ["Si", 0.6667, 1.0, 0.4919], ["Si", 0.8333, 0.3333, 0.4919], ["Si", 0.0, 0.6667, 0.4919], ["Si", 0.0, 0.1667, 0.4919], ["C", 0.1667, 0.6667, 0.4781], ["C", 0.3333, 0.0, 0.4781], ["C", 0.1667, 0.1667, 0.4781], ["C", 0.3333, 0.5, 0.4781], ["C", 0.5, 0.8333, 0.4781], ["C", 0.5, 0.3333, 0.4781], ["C", 0.6667, 0.6667, 0.4781], ["C", 0.8333, 0.0, 0.4781], ["C", 0.6667, 0.1667, 0.4781], ["C", 0.8333, 0.5, 0.4781], ["C", 0.0, 0.8333, 0.4781], ["C", 0.0, 0.3333, 0.4781], ["Si", 0.1667, 0.6667, 0.4366], ["Si", 0.3333, 0.0, 0.4366], ["Si", 0.1667, 0.1667, 0.4366], ["Si", 0.3333, 0.5, 0.4366], ["Si", 0.5, 0.8333, 0.4366], ["Si", 0.5, 0.3333, 0.4366], ["Si", 0.6667, 0.6667, 0.4366], ["Si", 0.8333, 0.0, 0.4366], ["Si", 0.6667, 0.1667, 0.4366], ["Si", 0.8333, 0.5, 0.4366], ["Si", 0.0, 0.8333, 0.4366], ["Si", 0.0, 0.3333, 0.4366], ["C", 1.0, 0.5, 0.4228], ["C", 0.1667, 0.8333, 0.4228], ["C", 0.0, 0.0, 0.4228], ["C", 0.1667, 0.3333, 0.4228], ["C", 0.3333, 0.6667, 0.4228], ["C", 0.3333, 0.1667, 0.4228], ["C", 0.5, 0.5, 0.4228], ["C", 0.6667, 0.8333, 0.4228], ["C", 0.5, 1.0, 0.4228], ["C", 0.6667, 0.3333, 0.4228], ["C", 0.8333, 0.6667, 0.4228], ["C", 0.8333, 0.1667, 0.4228], ["Si", 1.0, 0.5, 0.3812], ["Si", 0.1667, 0.8333, 0.3812], ["Si", 0.0, 0.0, 0.3812], ["Si", 0.1667, 0.3333, 0.3812], ["Si", 0.3333, 0.6667, 0.3812], ["Si", 0.3333, 0.1667, 0.3812], ["Si", 0.5, 0.5, 0.3812], ["Si", 0.6667, 0.8333, 0.3812], ["Si", 0.5, 1.0, 0.3812], ["Si", 0.6667, 0.3333, 0.3812], ["Si", 0.8333, 0.6667, 0.3812], ["Si", 0.8333, 0.1667, 0.3812], ["C", 0.1667, 0.6667, 0.3673], ["C", 0.3333, 0.0, 0.3673], ["C", 0.1667, 0.1667, 0.3673], ["C", 0.3333, 0.5, 0.3673], ["C", 0.5, 0.8333, 0.3673], ["C", 0.5, 0.3333, 0.3673], ["C", 0.6667, 0.6667, 0.3673], ["C", 0.8333, 0.0, 0.3673], ["C", 0.6667, 0.1667, 0.3673], ["C", 0.8333, 0.5, 0.3673], ["C", 0.0, 0.8333, 0.3673], ["C", 0.0, 0.3333, 0.3673], ["H", 0.1667, 0.6667, 0.3438], ["H", 0.3333, 0.0, 0.3438], ["H", 0.1667, 0.1667, 0.3438], ["H", 0.3333, 0.5, 0.3438], ["H", 0.5, 0.8333, 0.3438], ["H", 0.5, 0.3333, 0.3438], ["H", 0.6667, 0.6667, 0.3438], ["H", 0.8333, 0.0, 0.3438], ["H", 0.6667, 0.1667, 0.3438], ["H", 0.8333, 0.5, 0.3438], ["H", 0.0, 0.8333, 0.3438], ["H", 0.0, 0.3333, 0.3438], ["Si", 0.997, 0.5008, 0.9995], ["Si", 0.168, 0.8336, 0.9983], ["Si", 0.9962, 0.0009, 0.0006], ["Si", 0.1641, 0.3329, 0.002], ["Si", 0.332, 0.6689, 0.9992], ["Si", 0.3294, 0.1678, 0.9994], ["Si", 0.4974, 0.5011, 0.998], ["Si", 0.6652, 0.8357, 0.9997], ["Si", 0.497, 0.0017, 0.0019], ["Si", 0.6646, 0.3282, 0.9997], ["Si", 0.8257, 0.6646, 0.9993], ["Si", 0.8294, 0.1649, 0.0008], ["C", 0.1645, 0.6668, 0.0132], ["C", 0.3298, 0.0016, 0.0135], ["C", 0.1643, 0.166, 0.0145], ["C", 0.3317, 0.5014, 0.0133], ["C", 0.4973, 0.8343, 0.0137], ["C", 0.4984, 0.3331, 0.0121], ["C", 0.6626, 0.6671, 0.0138], ["C", 0.8319, 0.0007, 0.0142], ["C", 0.6646, 0.1651, 0.0149], ["C", 0.83, 0.4989, 0.0132], ["C", 0.9986, 0.8328, 0.0117], ["C", 0.9965, 0.3335, 0.0136], ["Si", 0.1663, 0.6667, 0.0549], ["Si", 0.3323, 0.0003, 0.0552], ["Si", 0.1665, 0.1663, 0.0557], ["Si", 0.3336, 0.501, 0.055], ["Si", 0.4994, 0.8329, 0.0552], ["Si", 0.4998, 0.3335, 0.0546], ["Si", 0.6655, 0.6664, 0.055], ["Si", 0.833, 0.9999, 0.0555], ["Si", 0.6665, 0.1664, 0.0559], ["Si", 0.8326, 0.4996, 0.0549], ["Si", 0.9999, 0.833, 0.0545], ["Si", 0.9991, 0.3334, 0.0554], ["C", 0.1667, 0.5, 0.0691], ["C", 0.3333, 0.8333, 0.0691], ["C", 0.1667, 1.0, 0.0691], ["C", 0.3333, 0.3333, 0.0691], ["C", 0.5, 0.6667, 0.0691], ["C", 0.5, 0.1667, 0.0691], ["C", 0.6667, 0.5, 0.0691], ["C", 0.8333, 0.8333, 0.0691], ["C", 0.6667, 1.0, 0.0691], ["C", 0.8333, 0.3333, 0.0691], ["C", 0.0, 0.6667, 0.0691], ["C", 0.0, 0.1667, 0.0691], ["Si", 0.1667, 0.5, 0.1107], ["Si", 0.3333, 0.8333, 0.1107], ["Si", 0.1667, 1.0, 0.1107], ["Si", 0.3333, 0.3333, 0.1107], ["Si", 0.5, 0.6667, 0.1107], ["Si", 0.5, 0.1667, 0.1107], ["Si", 0.6667, 0.5, 0.1107], ["Si", 0.8333, 0.8333, 0.1107], ["Si", 0.6667, 1.0, 0.1107], ["Si", 0.8333, 0.3333, 0.1107], ["Si", 0.0, 0.6667, 0.1107], ["Si", 0.0, 0.1667, 0.1107], ["C", 0.1667, 0.6667, 0.1246], ["C", 0.3333, 0.0, 0.1246], ["C", 0.1667, 0.1667, 0.1246], ["C", 0.3333, 0.5, 0.1246], ["C", 0.5, 0.8333, 0.1246], ["C", 0.5, 0.3333, 0.1246], ["C", 0.6667, 0.6667, 0.1246], ["C", 0.8333, 0.0, 0.1246], ["C", 0.6667, 0.1667, 0.1246], ["C", 0.8333, 0.5, 0.1246], ["C", 0.0, 0.8333, 0.1246], ["C", 0.0, 0.3333, 0.1246], ["Si", 0.1667, 0.6667, 0.1661], ["Si", 0.3333, 0.0, 0.1661], ["Si", 0.1667, 0.1667, 0.1661], ["Si", 0.3333, 0.5, 0.1661], ["Si", 0.5, 0.8333, 0.1661], ["Si", 0.5, 0.3333, 0.1661], ["Si", 0.6667, 0.6667, 0.1661], ["Si", 0.8333, 0.0, 0.1661], ["Si", 0.6667, 0.1667, 0.1661], ["Si", 0.8333, 0.5, 0.1661], ["Si", 0.0, 0.8333, 0.1661], ["Si", 0.0, 0.3333, 0.1661], ["C", 1.0, 0.5, 0.1798], ["C", 0.1667, 0.8333, 0.1798], ["C", 0.0, 0.0, 0.1798], ["C", 0.1667, 0.3333, 0.1798], ["C", 0.3333, 0.6667, 0.1798], ["C", 0.3333, 0.1667, 0.1798], ["C", 0.5, 0.5, 0.1798], ["C", 0.6667, 0.8333, 0.1798], ["C", 0.5, 1.0, 0.1798], ["C", 0.6667, 0.3333, 0.1798], ["C", 0.8333, 0.6667, 0.1798], ["C", 0.8333, 0.1667, 0.1798], ["Si", 1.0, 0.5, 0.2215], ["Si", 0.1667, 0.8333, 0.2215], ["Si", 0.0, 0.0, 0.2215], ["Si", 0.1667, 0.3333, 0.2215], ["Si", 0.3333, 0.6667, 0.2215], ["Si", 0.3333, 0.1667, 0.2215], ["Si", 0.5, 0.5, 0.2215], ["Si", 0.6667, 0.8333, 0.2215], ["Si", 0.5, 1.0, 0.2215], ["Si", 0.6667, 0.3333, 0.2215], ["Si", 0.8333, 0.6667, 0.2215], ["Si", 0.8333, 0.1667, 0.2215], ["C", 0.1667, 0.6667, 0.2354], ["C", 0.3333, 0.0, 0.2354], ["C", 0.1667, 0.1667, 0.2354], ["C", 0.3333, 0.5, 0.2354], ["C", 0.5, 0.8333, 0.2354], ["C", 0.5, 0.3333, 0.2354], ["C", 0.6667, 0.6667, 0.2354], ["C", 0.8333, 0.0, 0.2354], ["C", 0.6667, 0.1667, 0.2354], ["C", 0.8333, 0.5, 0.2354], ["C", 0.0, 0.8333, 0.2354], ["C", 0.0, 0.3333, 0.2354], ["H", 0.1667, 0.6667, 0.2589], ["H", 0.3333, 0.0, 0.2589], ["H", 0.1667, 0.1667, 0.2589], ["H", 0.3333, 0.5, 0.2589], ["H", 0.5, 0.8333, 0.2589], ["H", 0.5, 0.3333, 0.2589], ["H", 0.6667, 0.6667, 0.2589], ["H", 0.8333, 0.0, 0.2589], ["H", 0.6667, 0.1667, 0.2589], ["H", 0.8333, 0.5, 0.2589], ["H", 0.0, 0.8333, 0.2589], ["H", 0.0, 0.3333, 0.2589], ["O", 0.001, 0.0203, 0.9639], ["O", 0.2551, 0.6842, 0.9095], ["Ta", 0.6083, 0.7137, 0.7903], ["O", 0.6521, 0.3034, 0.6411], ["O", 0.5376, 0.8221, 0.7756], ["O", 0.4936, 0.5044, 0.9624], ["O", 0.4953, 0.0116, 0.9655], ["O", 0.5332, 0.945, 0.9183], ["Ta", 0.6636, 0.125, 0.9374], ["O", 0.1184, 0.3549, 0.7696], ["O", 0.6508, 0.971, 0.6887], ["O", 0.4676, 0.2982, 0.8096], ["O", 0.5221, 0.1626, 0.6906], ["Ta", 0.1905, 0.678, 0.6671], ["O", 0.0299, 0.7028, 0.6852], ["O", 0.6588, 0.7613, 0.8306], ["O", 0.1649, 0.8264, 0.6391], ["O", 0.6002, 0.501, 0.8544], ["O", 0.6733, 0.2691, 0.8525], ["O", 0.5808, 0.7085, 0.8859], ["O", 0.3286, 0.6761, 0.9626], ["O", 0.0151, 0.9741, 0.852], ["O", 0.6712, 0.3066, 0.9637], ["Ta", 0.004, 0.301, 0.8049], ["Dy", 0.1394, 0.6901, 0.837], ["O", 0.3521, 0.7233, 0.8466], ["O", 0.0012, 0.7292, 0.803], ["O", 0.6361, 0.4869, 0.7002], ["O", 0.2892, 0.9475, 0.9048], ["O", 0.8217, 0.8282, 0.7812], ["Ta", 0.3355, 0.8447, 0.9332], ["O", 0.9527, 0.4445, 0.8992], ["O", 0.8655, 0.8447, 0.6909], ["Dy", 0.6298, 0.6807, 0.9342], ["O", 0.4294, 0.5608, 0.8098], ["O", 0.3582, 0.5579, 0.7388], ["O", 0.0148, 0.4921, 0.8064], ["O", 0.0161, 0.9959, 0.6379], ["O", 0.1734, 0.0092, 0.6925], ["Dy", 0.8451, 0.5067, 0.7047], ["O", 0.015, 0.4976, 0.6392], ["O", 0.6701, 0.8464, 0.9645], ["O", 0.25, 0.1354, 0.7715], ["O", 0.145, 0.2963, 0.9131], ["Ta", 0.666, 0.8072, 0.6805], ["Ta", 0.986, 0.6037, 0.7705], ["O", 0.3285, 0.1818, 0.8655], ["Ta", 0.508, 0.5333, 0.7242], ["O", 0.1514, 0.3276, 0.6381], ["O", 0.1119, 0.049, 0.9054], ["O", 0.3055, 0.4474, 0.8638], ["O", 0.3283, 0.7892, 0.6932], ["O", 0.9949, 0.4991, 0.9631], ["Dy", 0.4616, 0.3163, 0.6682], ["O", 0.5065, 0.4877, 0.6386], ["O", 0.665, 0.7474, 0.727], ["O", 0.8078, 0.653, 0.9638], ["O", 0.9507, 0.2726, 0.8502], ["Dy", 0.3818, 0.787, 0.7393], ["O", 0.0743, 0.9294, 0.7452], ["O", 0.4954, 0.6342, 0.6871], ["O", 0.3729, 0.9974, 0.7395], ["O", 0.7712, 0.6324, 0.907], ["O", 0.3077, 0.1685, 0.9624], ["Ta", 0.5142, 0.3049, 0.8473], ["O", 0.5704, 0.5413, 0.7652], ["Dy", 0.9471, 0.2552, 0.736], ["O", 0.3173, 0.6708, 0.6381], ["O", 0.8017, 0.13, 0.9046], ["Dy", 0.0871, 0.975, 0.8035], ["Dy", 0.8188, 0.4971, 0.9339], ["O", 0.8144, 0.1587, 0.9643], ["Ta", 0.4523, 0.6275, 0.8527], ["O", 0.1281, 0.2197, 0.816], ["Dy", 0.3297, 0.3631, 0.781], ["Ta", 0.0131, 0.3221, 0.6653], ["Ta", 0.2694, 0.0836, 0.7318], ["Dy", 0.792, 0.7253, 0.8657], ["O", 0.1099, 0.4996, 0.6893], ["O", 0.8393, 0.18, 0.6394], ["O", 0.8669, 0.7039, 0.6404], ["Ta", 0.1507, 0.1596, 0.9408], ["O", 0.8267, 0.2889, 0.689], ["O", 0.8824, 0.6588, 0.7432], ["O", 0.1931, 0.838, 0.9623], ["O", 0.5225, 0.007, 0.6381], ["O", 0.0425, 0.2255, 0.6946], ["Dy", 0.1492, 0.4842, 0.9332], ["Ta", 0.8194, 0.2762, 0.8797], ["O", 0.6716, 0.8269, 0.6397], ["O", 0.0367, 0.7495, 0.8722], ["Ta", 0.6447, 0.1378, 0.6678], ["O", 0.3746, 0.3051, 0.7234], ["O", 0.2323, 0.9314, 0.8348], ["Ta", 0.8728, 0.8568, 0.74], ["O", 0.3277, 0.1584, 0.6377], ["O", 0.6724, 0.2694, 0.9105], ["O", 0.8471, 0.1802, 0.785], ["Dy", 0.1302, 0.2223, 0.8672], ["O", 0.1593, 0.3232, 0.9659], ["Ta", 0.1703, 0.9526, 0.8736], ["O", 0.8959, 0.4283, 0.7467], ["O", 0.8803, 0.0289, 0.7379], ["O", 0.1718, 0.6956, 0.7589], ["Ta", 0.0299, 0.8709, 0.6657]]}, "definitions": "The barrier for holes is the channel's valence edge less the insulator's, and that for electrons is the insulator's conduction edge less the channel's. By our own rule, the glass's valence edge passes over one filled level for every 20 anions, which in oxides usually puts it 0.2 to 0.7 eV under the highest, and with nitrogen can put it further. Its conduction edge passes over up to as many empty levels that are spread over fewer than ten atoms.", "run_times": ["r²SCAN and HSE06 on the channel's crystal in our DFT code (8 atoms): 8 s on 16 vCPUs (Intel Xeon).", "melt, quench and vibrations of the glass with PET-MAD, 6 runs (93 atoms): 1,343 to 2,155 s each on 4 vCPUs (AMD EPYC).", "r²SCAN relaxation of the glass in our DFT code, 6 runs (93 atoms): 147 to 464 s each on 16 vCPUs (AMD EPYC, Intel Xeon).", "levels of the glass in our DFT code, once with HSE06 and twice with dielectric-dependent PBE0, 6 runs (93 atoms): 203 to 456 s each on 16 vCPUs (AMD EPYC, Intel Xeon).", "melt and quench of the insulator on the channel with PET-MAD, 10 runs (273 atoms): 717 to 4,980 s each on 16 vCPUs (AMD EPYC, Intel Xeon).", "r²SCAN relaxation of the stack in our DFT code, 10 runs (369 atoms): 202 to 320 s each on 16 vCPUs (AMD EPYC)."]}